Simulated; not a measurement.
{"formula": "Y2Rh12Si7", "space_group": "P-3", "property": "electric field gradients and quadrupole couplings", "method": {"name": "r²SCAN", "program": "dft", "known_error": "In our tests on 74 crystals, 83 quadrupole couplings of various elements lay typically 10% from the measured ones, and within 25% four times in five, though small ones can be far off."}, "notes": ["The gradients are for atoms at rest. Vzz is the tensor's principal value of largest size. A site's number counts its element's sites in the structure's order."], "caution": "Some of these results are doubtful; see the notes after them.", "values": {"sites": {"Y": {"Vzz_1e21_V_per_m2": -1.45, "asymmetry": 0.0}, "Rh1": {"Vzz_1e21_V_per_m2": -5.4, "asymmetry": 0.37, "Vzz_axis": "at right angles to c (towards a neighbouring Si)"}, "Rh2": {"Vzz_1e21_V_per_m2": 4.52, "asymmetry": 0.44, "Vzz_axis": "at 88° to its shortest bond (to Si)"}, "Si1": {"Vzz_1e21_V_per_m2": 5.64, "asymmetry": 0.0}, "Si2": {"Vzz_1e21_V_per_m2": -1.16, "asymmetry": 0.53}}}, "structure": {"cell": {"a": 9.66, "c": 3.833}, "sites": [["Y", "2d", "1/3", "2/3", 0.249], ["Rh", "6g", 0.0626, 0.4431, 0.7483], ["Rh", "6g", 0.1191, 0.2622, 0.2441], ["Si", "1a", 0, 0, 0], ["Si", "6g", 0.1098, 0.7098, 0.7485]], "relaxed_in": "r²SCAN", "starting_structure": "a calculated one from the Alexandria database"}, "ground_state": {"method": "r²SCAN", "program": "dft", "energy_above_hull_meV_per_atom": 0, "magnetic_order": "none"}, "notes_on_the_results": {"notes": ["By Löwdin's projections, Rh1's d orbitals hold 8.38 electrons, and dxy + dx²−y² − (dxz + dyz)/2 − dz² is +0.04, with z along the axis of Vzz; Rh2's d orbitals hold 8.38 electrons, and dxy + dx²−y² − (dxz + dyz)/2 − dz² is 0.00, with z along the axis of Vzz. These counts move charge from anions to cations, so they compare only between sites with like neighbours, and to about 0.03 electron. A positive imbalance makes Vzz more positive, but uneven p orbitals, which aren't counted, often outweigh it.", "At Y, Si1 and Si2, a coarser mesh of k-points may change the gradient by up to a quarter, or by 0.04 × 10²¹ V/m² where it is small."]}, "run_times": {"this_property": ["r²SCAN single point with electric field gradients, 2 runs (21 atoms): 27 s (325 k-points) and 47 s (648 k-points) on 16 vCPUs (Intel Xeon).", "r²SCAN single point (21 atoms, 325 k-points): 27 s on 16 vCPUs (Intel Xeon).", "Together these used 27 vCPU-minutes."]}}